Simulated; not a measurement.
{"formula": "Li2PbPaBr8", "space_group": "P-1", "property": "orbital make-up of the electronic states", "method": {"name": "r²SCAN+rVV10, with Löwdin's projections of the states", "program": "our DFT code", "known_error": "In our tests on 61 crystals, our DFT code and VASP agreed within 0.05 eV on a centre and 1 point on a share nine times in ten, but another choice of orbitals often changes a share by 10 to 60% of itself, and typically moves a centre by 0.1 eV, or by 0.3 for an early metal's d and 0.7 for a metal's p."}, "notes": ["Our DFT code projects the states on free atoms' orbitals, made orthogonal by Löwdin's method, and our own script averages over energy, so counts and shares are approximate.", "A shell's centre is the mean energy of the middle 80% of its filled states, over all its element's atoms, and its marks are the means around their 10% and 90% points. Its count includes its share of the bonds, so a formally empty shell has one too.", "Energies are from the valence-band top, and states are counted down to −12 eV, or −17 for Pb 6s, Pb 6p, Pa 6d and Br 4p. A shell may have gaps between its marks, so its centre is a mean and needn't be a level. Weight in a distant band can pull a mark far out, and the centre too.", "In reality the 5f states of Pa are much changed by spin–orbit coupling and by correlation, which are left out, so their figures are only a rough guide.", "The shares of the highest filled and the lowest empty state are means over any states that are degenerate with them. Those within 0.3 eV can differ, since a flatter band nearby can outweigh that state.", "The rest of the states lies in shells that aren't named, such as most elements' outer s, or in no orbital, as between the atoms. Most metals' empty p shells aren't projected on, so their neighbours' counts and shares take in part of that weight.", "The d shell of Pa is wide enough to take in part of the neighbours' states, so its weight in the filled states can be too high.", "These states are calculated without spin–orbit coupling, which would split Br 4p and Pb 6p.", "The remaining notes are on the crystal's structure and ground state.", "Few compounds of Pa have been made, so a missing competing phase is likelier than usual.", "A partly filled 5f shell has several states in r²SCAN, and a calculation can end in one that is up to 0.1 eV per atom above the lowest, with another gap and another ranking of the magnetic orders.", "r²SCAN puts the filled 5f levels of protactinium too high and the empty ones too low, so the real gap may be much wider than r²SCAN's, as it was by 1.5 to 2 eV in our tests of three dioxides.", "With spin–orbit coupling a gap in r²SCAN+rVV10 is usually too narrow, so it needn't be nearer the real one than the gap without.", "r²SCAN+rVV10 can choose the wrong magnetic order, or give one to a crystal that really has none."], "caution": "The crystal's structure or ground state is in some doubt; see the notes after the results.", "values": {"filled_shells": {"Pb 6s": {"electrons_per_atom": 2.0, "centre_eV": -7.98, "lower_mark_eV": -9.1, "upper_mark_eV": -2.2}, "Pb 6p": {"electrons_per_atom": 1.3, "centre_eV": null, "lower_mark_eV": null, "upper_mark_eV": -3.2}, "Pa 6d": {"electrons_per_atom": 2.2, "centre_eV": null, "lower_mark_eV": null, "upper_mark_eV": -3.1}, "Pa 5f": {"electrons_per_atom": 1.8, "centre_eV": -1.24, "lower_mark_eV": -3.5, "upper_mark_eV": 0.0}, "Br 4p": {"electrons_per_atom": 5.4, "centre_eV": -3.27, "lower_mark_eV": -4.5, "upper_mark_eV": -2.2}}, "shares_within_0.3_eV_of_the_valence_band_top_percent": {"Pa 5f": 100}, "shares_within_0.3_eV_of_the_conduction_band_bottom_percent": {"Pa 5f": 86, "Br 4p": 11, "Pb 6p": 1, "the rest": 2}, "shares_of_the_highest_filled_state_percent": {"Pa 5f": 100}, "shares_of_the_lowest_empty_state_percent": {"Pa 5f": 89, "Br 4p": 9, "the rest": 2}, "other_spins_edge_below_the_valence_band_top_eV": 1.63, "other_spins_edge_above_the_conduction_band_bottom_eV": 0.34, "top_and_bottom_have_opposite_spins": false}, "structure": {"cell": {"a": 6.79, "b": 6.917, "c": 8.763, "alpha": 71.98, "beta": 89.99, "gamma": 78.55}, "sites": [["Li", "2i", 0.4607, 0.3515, 0.1748], ["Pb", "1a", 0, 0, 0], ["Pa", "1b", 0, 0, 0.5], ["Br", "2i", 0.1236, 0.2375, 0.6741], ["Br", "2i", 0.0976, 0.2683, 0.2013], ["Br", "2i", 0.3823, 0.7514, 0.5428], ["Br", "2i", 0.4137, 0.738, 0.0666]], "relaxed_in": "r²SCAN+rVV10", "starting_structure": "a calculated one from the Alexandria database"}, "ground_state": {"method": "r²SCAN+rVV10", "program": "our DFT code", "energy_above_hull_meV_per_atom": 44, "magnetic_order": "ferromagnetic", "kind_of_order_is_decided_in_this_method": false}, "notes_on_the_results": {"notes": ["Part of Pb 6p lies far down, among the s bands, which pull its lower mark down to −14.9 eV, and can pull its centre too, which comes out at −5.17 eV, so neither is given as a value.", "Part of Pa 6d lies far down, among the s bands, which pull its lower mark down to −15.7 eV, and can pull its centre too, which comes out at −5.71 eV, so neither is given as a value.", "The remaining notes are on the crystal's structure and ground state.", "The ground state's moments on protactinium are the spins alone, without the orbital moments that spin–orbit coupling brings. The real moments on protactinium, and their order, may be quite different, or they may vanish.", "The magnetic order is undecided, since the lowest states are too close to rank with confidence."]}, "run_times": {"this_property": ["Our DFT code, r²SCAN+rVV10 single point with density of states (12 atoms, 48 k-points, 567-point k-mesh for the density of states, spin-polarised): 72 s on 16 vCPUs (AMD EPYC)."]}}